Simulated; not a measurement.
{"formula": "Mg3Pd2Al7", "space_group": "R-3m", "property": "optical response and colour of a metal", "method": {"name": "r²SCAN", "program": "dft", "known_error": "In our tests on 21 metals, its reflectance near 633 nm missed the measured one by 4 percentage points in the median, but by 19 to 28 in copper, TiN and AuAl₂, and in an earlier test by 38 in VN."}, "notes": ["The spectrum is that of independent particles, without local fields or spin–orbit coupling. The free electrons' damping isn't calculated, but taken as 0.1 eV. The transitions between bands are smeared by 0.1 eV, and their lifetimes, which would smooth peaks and dips, are left out.", "A reflectance is a flat surface's at normal incidence, and the colour is that of its mirror reflection in daylight. They and ε are means over polarisations. The film is free-standing and has that mean ε, and the sunlight is AM1.5G. The sphere is far smaller than the wavelength, and a value for a range is a mean over photon energy.", "The lowest plasmon is taken as the first energy at which ε₁ rises through zero with an ε₂ under 2, or under 5 if that zero is sharp. The strongest peak of energy loss can lie far higher. Over 8 eV ε₁ often grazes zero, so the plasmon can be many eV wide, and another zero could have counted. Its energy hasn't been tested against measurement."], "values": {"unscreened_plasma_energy_of_free_electrons_eV": 5.04, "least_unscreened_plasma_energy_over_polarisations_eV": 3.54, "polarisation_of_plasmon_and_onset": "across c", "lowest_plasmon_eV": 15.09, "interband_onset_eV": null, "reflectance_percent": {"450 nm": 72, "550 nm": 71, "633 nm": 71, "650 nm": 71}, "permittivity_at_633_nm": {"ε1": -14, "ε2": 29}, "interband_ε2": {"0.5 eV": 137, "0.75 eV": 75, "1 eV": 42, "1.25 eV": 31, "1.5 eV": 32, "2 eV": 27, "3 eV": 14, "5 eV": 4.2}, "plasmonic_quality_−ε1/ε2_at_633_nm": 0.48, "colour_CIELAB": {"L*": 88, "a*": 0, "b*": -1, "C*": 1}, "sunlight_absorbed_by_an_opaque_piece_percent": 26, "daylight_through_a_10_nm_film_percent": 14, "width_of_hyperbolic_range_eV": 0.0, "absorption_of_a_small_sphere_in_water_um2_per_um3": {"400 to 700 nm": 9.8, "700 to 1350 nm": 2.9}, "mean_interband_ε2_from_800_to_2500_nm": 56}, "structure": {"cell": {"a": 5.348, "c": 25.394}, "sites": [["Mg", "3a", 0, 0, 0], ["Mg", "6c", 0, 0, 0.1446], ["Pd", "6c", 0, 0, 0.334], ["Al", "3b", 0, 0, 0.5], ["Al", "18h", 0.1651, 0.8349, 0.2523]], "relaxed_in": "r²SCAN", "starting_structure": "a calculated one from the Alexandria database"}, "ground_state": {"method": "r²SCAN", "program": "dft", "energy_above_hull_meV_per_atom": 92, "magnetic_order": "none"}, "notes_on_the_results": {"notes": ["The free electrons' plasma energy is 5.04 eV (5.6 across c and 3.5 along c). The plasmon is given for light polarised across c, where the crystal conducts best. With the transitions between bands, the lowest plasmon lies at 15.09 eV, where that polarisation's ε₁ rises through zero and ε₂, with the free electrons' part, is 0.43.", "For light polarised across c, the ε₂ of the transitions between bands is already over 1 at 0.3 eV, the lowest energy that is looked at, so no onset is given. A clear window, in which it stays under 1 just above the plasmon, is looked for only where the plasmon lies under 5 eV.", "At 633 nm, depending on the polarisation, it reflects 74% across c and 65% along c, a contrast of 9 points.", "The absorption of a small sphere of it in water has no strong, clear peak between 0.5 and 5 eV, but rises to 108 μm² per μm³ by 5 eV. The sphere's plasmon needs ε₁ near −3.5 and a small ε₂.", "From 0.67 eV to 1.84 eV, ε₁ is negative for one polarisation and positive for another. But to count as hyperbolic it has to be larger in size than ε₂ in both, and no such range is 0.05 eV wide. Within that stretch it comes nearest at 1.40 eV, where ε is −26 + 25i across c and 11 + 44i along c."]}, "run_times": {"this_property": ["r²SCAN single point with independent-particle optics (12 atoms, 320 k-points, 118 bands, k·p interpolation between the k-points): 1.7 min on 4 vCPUs (Intel Xeon)."]}}